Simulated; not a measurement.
{"material": "amorphous Ta₀.₉Si₀.₁O₂.₄₅ on Si", "family": "amorphous insulators on silicon, germanium and other cubic channels", "design": {"channel": "Si", "host": "Ta", "guest": "Si", "share": 0.1, "nitrogen": 0}, "what": "one periodic stack of amorphous Ta₀.₉Si₀.₁O₂.₄₅ and Si(001), with two interfaces", "formula": "Ta28O92Si91", "method": "A stack is periodic, with two abrupt interfaces on Si(001), and has no native oxide, interlayer, hydrogen or fixed charge. The insulator has just enough extra anions to take the electrons of the faces' cut bonds. The insulator was melted and quenched between the faces by the learned potential PET-MAD, with every mass set to 25 u, under restraints that keep the channel whole, its back bonds free of anions, the anions apart and the film unpolarised. Then r²SCAN relaxed it for up to about eight steps at one k-point, with the channel's inner planes held, and lined up the two sides by the potentials at their atoms. The insulator's edges are medians over 6 cells of the glass alone, which PET-MAD quenched and r²SCAN relaxed. They are from PBE0 with 1/ε∞ of exact exchange, in one snapshot of PET-MAD's zero-point and 300 K vibrations. The channel's edges are HSE06's at r²SCAN's lattice, with the valence edge raised as spin–orbit coupling raises r²SCAN's. The code is our DFT code, but for the channel's lattice and spin–orbit shift and the glass's ε∞, which are VASP's.", "check_against_measurements": {"summary": "This method failed its check, against internal photoemission from one group on 12 channels and photoemission from seven groups on silicon. Between channels, a change in the insulator's conduction edge over the channel's valence edge was 0.68 eV off (root mean square), where 0.5 was allowed and predicting no change gives 0.70. A change of insulator was 0.69 eV off for electrons, against 0.64, and 0.87 for holes, against 0.92. Without silica, both were about twice as far off as predicting no change. Against internal photoemission, the conduction edges of insulators other than silica lay 0.5 eV too low on silicon, on average, and 0.5 eV too high on germanium. Barriers for holes were 0.7 eV too high on average, and Al₂O₃'s and HfO₂'s on silicon 0.9 to 2.3 eV too high. Nine of the alloy channels weren't compared, SiGe among them. The channel's gap, which the barrier for electrons subtracts, is unchecked, as are the density, the permittivity and the bonds.", "properties": {}}, "caveats": ["The potential feels no long-range field, and it sets where the ions near the interface end up, and so the interface's dipole. Melting eight pairs again in r²SCAN moved their mean barriers by up to 0.7 eV, and the standard errors leave that out.", "A stack has a gap if r²SCAN gives it over 0.3 eV at its one k-point. The others are averaged in, and the mean is unsound if they are the majority.", "By our own rule, a cell is partly crystallised if its cations' strongest Bragg peak is over half a perfect crystal's. Glassy ones have 0.15 to 0.4 of it, and some lie between.", "The hybrid's gaps of these glasses can miss those of real films by about 2 eV either way. Silica's is 9.9 eV against a measured 8.9 (Afanas'ev and Stesmans, 2000)."], "against_photoemission": "This very pair wasn't compared. In the check's Ta₂O₅ on Si, the barrier for holes is 0.53 eV above one group's measured value. This design may miss by another amount.", "this_stack": {"electron_barrier_ev": 0.49, "hole_barrier_ev": 4.181, "r2scan_gap_at_one_k_point_ev": 0.84}, "mean_of_all_stacks": {"electron_barrier_ev": 0.642, "hole_barrier_ev": 4.029, "percent_with_a_gap": 90.0}, "partly_crystallised": false, "strongest_bragg_peak_of_the_cations": 0.227, "mean_atom_of_the_channel_faces": {"bonds_to_insulator_anions": 2.062, "bonds_to_insulator_cations": 0.0, "bonds_along_the_face": 0.0, "share_with_under_four_bonds": 0.0}, "largest_force_left_ev_angstrom": 0.085, "quench_ps": 14.1, "structure_from_learned_potential": {"lattice_angstrom": [[10.88, 0.0, 0.0], [0.0, 10.88, 0.0], [0.0, 0.0, 31.632]], "sites_fractional": [["Si", 0.0158, 0.0247, 0.4381], ["Si", 0.2395, 0.2134, 0.4344], ["Si", 0.0268, 0.5297, 0.4344], ["Si", 0.2388, 0.7386, 0.4311], ["Si", 0.5174, 0.003, 0.419], ["Si", 0.7022, 0.2348, 0.4315], ["Si", 0.5215, 0.5167, 0.4276], ["Si", 0.7246, 0.7217, 0.4279], ["Si", 0.1299, 0.3713, 0.3943], ["Si", 0.3662, 0.116, 0.3839], ["Si", 0.1199, 0.8807, 0.3913], ["Si", 0.3762, 0.6272, 0.3876], ["Si", 0.6226, 0.378, 0.3833], ["Si", 0.8728, 0.1332, 0.3946], ["Si", 0.6325, 0.8643, 0.3815], ["Si", 0.8772, 0.6196, 0.3886], ["Si", 0.9994, 0.2534, 0.3482], ["Si", 0.2421, 0.9934, 0.3431], ["Si", 0.9987, 0.7519, 0.3461], ["Si", 0.2493, 0.4964, 0.3465], ["Si", 0.4944, 0.2481, 0.3433], ["Si", 0.7578, 0.0042, 0.3453], ["Si", 0.4972, 0.7472, 0.3423], ["Si", 0.754, 0.4998, 0.3433], ["Si", 0.125, 0.125, 0.3009], ["Si", 0.375, 0.375, 0.3009], ["Si", 0.125, 0.625, 0.3009], ["Si", 0.375, 0.875, 0.3009], ["Si", 0.625, 0.125, 0.3009], ["Si", 0.875, 0.375, 0.3009], ["Si", 0.625, 0.625, 0.3009], ["Si", 0.875, 0.875, 0.3009], ["Si", 0.0, 0.0, 0.258], ["Si", 0.25, 0.25, 0.258], ["Si", 0.0, 0.5, 0.258], ["Si", 0.25, 0.75, 0.258], ["Si", 0.5, 0.0, 0.258], ["Si", 0.75, 0.25, 0.258], ["Si", 0.5, 0.5, 0.258], ["Si", 0.75, 0.75, 0.258], ["Si", 0.125, 0.375, 0.215], ["Si", 0.375, 0.125, 0.215], ["Si", 0.125, 0.875, 0.215], ["Si", 0.375, 0.625, 0.215], ["Si", 0.625, 0.375, 0.215], ["Si", 0.875, 0.125, 0.215], ["Si", 0.625, 0.875, 0.215], ["Si", 0.875, 0.625, 0.215], ["Si", 0.0, 0.25, 0.172], ["Si", 0.25, 0.0, 0.172], ["Si", 0.0, 0.75, 0.172], ["Si", 0.25, 0.5, 0.172], ["Si", 0.5, 0.25, 0.172], ["Si", 0.75, 0.0, 0.172], ["Si", 0.5, 0.75, 0.172], ["Si", 0.75, 0.5, 0.172], ["Si", 0.125, 0.125, 0.129], ["Si", 0.375, 0.375, 0.129], ["Si", 0.125, 0.625, 0.129], ["Si", 0.375, 0.875, 0.129], ["Si", 0.625, 0.125, 0.129], ["Si", 0.875, 0.375, 0.129], ["Si", 0.625, 0.625, 0.129], ["Si", 0.875, 0.875, 0.129], ["Si", 0.0004, 0.0013, 0.0841], ["Si", 0.2508, 0.2469, 0.0837], ["Si", 0.0, 0.5024, 0.0866], ["Si", 0.2484, 0.7545, 0.084], ["Si", 0.5033, 0.9929, 0.0865], ["Si", 0.7521, 0.2476, 0.0881], ["Si", 0.4946, 0.501, 0.0867], ["Si", 0.7539, 0.7488, 0.0855], ["Si", 0.1262, 0.3827, 0.0426], ["Si", 0.3717, 0.1037, 0.0431], ["Si", 0.1205, 0.8769, 0.0386], ["Si", 0.375, 0.6264, 0.0416], ["Si", 0.6214, 0.3689, 0.0486], ["Si", 0.8751, 0.1307, 0.0423], ["Si", 0.6289, 0.8719, 0.0418], ["Si", 0.8688, 0.6161, 0.0426], ["Si", 0.9659, 0.295, 0.0036], ["Si", 0.2604, 0.982, 0.9917], ["Si", 0.0058, 0.7278, 0.9994], ["Si", 0.2238, 0.5313, 0.9982], ["Si", 0.5202, 0.2175, 0.0093], ["Si", 0.7306, 0.0226, 0.0004], ["Si", 0.5384, 0.7108, 0.0016], ["Si", 0.7336, 0.4818, 0.9996], ["O", 0.6065, 0.1193, 0.4294], ["O", 0.0222, 0.7872, 0.8713], ["O", 0.6854, 0.9728, 0.5154], ["Ta", 0.4078, 0.8096, 0.9092], ["O", 0.8373, 0.8086, 0.8112], ["O", 0.2178, 0.0975, 0.9614], ["O", 0.4265, 0.6009, 0.5519], ["Ta", 0.167, 0.6637, 0.7473], ["O", 0.4657, 0.2823, 0.966], ["Ta", 0.8366, 0.8795, 0.5165], ["O", 0.907, 0.953, 0.5722], ["O", 0.9436, 0.782, 0.9559], ["Ta", 0.7909, 0.1802, 0.8518], ["Ta", 0.663, 0.794, 0.615], ["O", 0.2753, 0.4922, 0.9517], ["O", 0.6719, 0.162, 0.654], ["O", 0.5587, 0.6334, 0.7925], ["Ta", 0.2933, 0.4985, 0.8909], ["O", 0.2446, 0.4904, 0.7586], ["Ta", 0.6768, 0.7379, 0.8356], ["O", 0.4773, 0.3549, 0.5502], ["O", 0.1624, 0.8325, 0.7393], ["O", 0.4672, 0.864, 0.5385], ["Si", 0.2172, 0.3428, 0.7585], ["O", 0.8704, 0.3087, 0.8181], ["Ta", 0.4916, 0.2809, 0.4984], ["O", 0.5885, 0.6447, 0.6282], ["O", 0.6615, 0.159, 0.8127], ["O", 0.6213, 0.6209, 0.443], ["O", 0.7115, 0.4304, 0.6762], ["O", 0.3865, 0.053, 0.6759], ["O", 0.1162, 0.6315, 0.9865], ["O", 0.4581, 0.2164, 0.8833], ["Ta", 0.3371, 0.741, 0.5351], ["O", 0.1488, 0.3081, 0.7153], ["O", 0.7756, 0.7871, 0.47], ["O", 0.4227, 0.0812, 0.8108], ["O", 0.7225, 0.7829, 0.5624], ["O", 0.2547, 0.7959, 0.5819], ["O", 0.0259, 0.2512, 0.9592], ["O", 0.3319, 0.2445, 0.4737], ["O", 0.607, 0.8536, 0.7951], ["O", 0.7533, 0.7889, 0.8885], ["O", 0.7837, 0.5999, 0.8311], ["O", 0.1256, 0.2088, 0.6344], ["O", 0.5184, 0.741, 0.8689], ["Ta", 0.556, 0.0426, 0.6787], ["Ta", 0.4337, 0.5156, 0.7807], ["O", 0.8602, 0.3929, 0.9912], ["O", 0.6259, 0.1259, 0.9885], ["O", 0.6633, 0.2812, 0.4796], ["O", 0.602, 0.9126, 0.7119], ["O", 0.9017, 0.257, 0.7087], ["Si", 0.5362, 0.9735, 0.5115], ["O", 0.6477, 0.6119, 0.9974], ["O", 0.5411, 0.3779, 0.7962], ["O", 0.3126, 0.8803, 0.9586], ["O", 0.499, 0.7371, 0.9526], ["O", 0.4736, 0.9683, 0.8999], ["O", 0.2918, 0.7801, 0.4775], ["O", 0.1222, 0.3143, 0.7969], ["Ta", 0.376, 0.0785, 0.8669], ["Ta", 0.2726, 0.9313, 0.7044], ["O", 0.985, 0.4473, 0.5632], ["O", 0.9842, 0.5152, 0.4831], ["Ta", 0.0308, 0.5951, 0.5369], ["O", 0.9978, 0.6307, 0.7654], ["O", 0.2904, 0.5764, 0.6228], ["O", 0.3911, 0.9127, 0.7463], ["O", 0.4859, 0.9413, 0.4643], ["Ta", 0.1804, 0.7062, 0.6328], ["O", 0.2699, 0.8883, 0.8667], ["O", 0.2553, 0.6796, 0.8927], ["O", 0.0476, 0.1929, 0.546], ["O", 0.1292, 0.1193, 0.4498], ["O", 0.811, 0.8179, 0.6463], ["O", 0.1737, 0.3788, 0.8824], ["O", 0.4738, 0.4378, 0.4674], ["O", 0.7011, 0.2538, 0.8941], ["O", 0.497, 0.1149, 0.5208], ["O", 0.9436, 0.7407, 0.5271], ["Ta", 0.5654, 0.5249, 0.6756], ["O", 0.3454, 0.2751, 0.7671], ["O", 0.4719, 0.468, 0.7211], ["O", 0.2345, 0.3688, 0.5781], ["O", 0.3089, 0.8081, 0.6672], ["O", 0.1963, 0.6149, 0.5285], ["Ta", 0.5173, 0.7863, 0.7499], ["O", 0.464, 0.4618, 0.8986], ["Ta", 0.8749, 0.8891, 0.9135], ["Ta", 0.936, 0.929, 0.6287], ["O", 0.1425, 0.0555, 0.7101], ["O", 0.1332, 0.6348, 0.4379], ["O", 0.1515, 0.7105, 0.8152], ["O", 0.9006, 0.2995, 0.6206], ["O", 0.3411, 0.5133, 0.8321], ["O", 0.9225, 0.0732, 0.6594], ["O", 0.5602, 0.1643, 0.7282], ["Ta", 0.5612, 0.3365, 0.9206], ["O", 0.9741, 0.2232, 0.8796], ["O", 0.4769, 0.4279, 0.6345], ["O", 0.6674, 0.4294, 0.9532], ["O", 0.1412, 0.6364, 0.6899], ["O", 0.0218, 0.9972, 0.9203], ["O", 0.0515, 0.6555, 0.5989], ["Ta", 0.794, 0.2793, 0.6639], ["O", 0.7815, 0.9703, 0.9551], ["O", 0.5799, 0.9415, 0.627], ["O", 0.9985, 0.5237, 0.85], ["O", 0.9463, 0.9713, 0.4803], ["O", 0.0868, 0.8702, 0.6446], ["O", 0.3621, 0.6801, 0.7561], ["Si", 0.1716, 0.7757, 0.8606], ["Ta", 0.514, 0.2109, 0.7815], ["Ta", 0.0983, 0.1439, 0.9199], ["O", 0.214, 0.1344, 0.8737], ["Ta", 0.9458, 0.6787, 0.8204], ["O", 0.8299, 0.022, 0.8697], ["Ta", 0.0237, 0.3575, 0.8424], ["Ta", 0.0588, 0.1846, 0.6864], ["O", 0.5837, 0.6751, 0.7086], ["Ta", 0.0655, 0.3038, 0.5842], ["Ta", 0.3762, 0.4629, 0.5868]]}, "structure_after_r2scan": {"lattice_angstrom": [[10.88, 0.0, 0.0], [0.0, 10.88, 0.0], [0.0, 0.0, 31.632]], "sites_fractional": [["Si", 0.0171, 0.0314, 0.4359], ["Si", 0.2402, 0.2176, 0.4325], ["Si", 0.0295, 0.5341, 0.4323], ["Si", 0.2383, 0.7443, 0.4291], ["Si", 0.5182, 0.0068, 0.4178], ["Si", 0.702, 0.2388, 0.4301], ["Si", 0.5224, 0.5229, 0.426], ["Si", 0.7252, 0.7261, 0.4264], ["Si", 0.1316, 0.3749, 0.3937], ["Si", 0.3665, 0.1185, 0.3834], ["Si", 0.1188, 0.8849, 0.3905], ["Si", 0.3762, 0.6318, 0.3871], ["Si", 0.6223, 0.3814, 0.3827], ["Si", 0.8733, 0.138, 0.3938], ["Si", 0.6329, 0.8681, 0.3808], ["Si", 0.8781, 0.6229, 0.3882], ["Si", 0.0015, 0.2554, 0.3473], ["Si", 0.2432, 0.9949, 0.3425], ["Si", 0.9999, 0.7534, 0.3454], ["Si", 0.2509, 0.4991, 0.3458], ["Si", 0.4956, 0.2494, 0.3429], ["Si", 0.7592, 0.0066, 0.3447], ["Si", 0.4987, 0.749, 0.3417], ["Si", 0.7551, 0.5017, 0.3429], ["Si", 0.125, 0.125, 0.3009], ["Si", 0.375, 0.375, 0.3009], ["Si", 0.125, 0.625, 0.3009], ["Si", 0.375, 0.875, 0.3009], ["Si", 0.625, 0.125, 0.3009], ["Si", 0.875, 0.375, 0.3009], ["Si", 0.625, 0.625, 0.3009], ["Si", 0.875, 0.875, 0.3009], ["Si", 0.0, 0.0, 0.258], ["Si", 0.25, 0.25, 0.258], ["Si", 0.0, 0.5, 0.258], ["Si", 0.25, 0.75, 0.258], ["Si", 0.5, 0.0, 0.258], ["Si", 0.75, 0.25, 0.258], ["Si", 0.5, 0.5, 0.258], ["Si", 0.75, 0.75, 0.258], ["Si", 0.125, 0.375, 0.215], ["Si", 0.375, 0.125, 0.215], ["Si", 0.125, 0.875, 0.215], ["Si", 0.375, 0.625, 0.215], ["Si", 0.625, 0.375, 0.215], ["Si", 0.875, 0.125, 0.215], ["Si", 0.625, 0.875, 0.215], ["Si", 0.875, 0.625, 0.215], ["Si", 0.0, 0.25, 0.172], ["Si", 0.25, 0.0, 0.172], ["Si", 0.0, 0.75, 0.172], ["Si", 0.25, 0.5, 0.172], ["Si", 0.5, 0.25, 0.172], ["Si", 0.75, 0.0, 0.172], ["Si", 0.5, 0.75, 0.172], ["Si", 0.75, 0.5, 0.172], ["Si", 0.125, 0.125, 0.129], ["Si", 0.375, 0.375, 0.129], ["Si", 0.125, 0.625, 0.129], ["Si", 0.375, 0.875, 0.129], ["Si", 0.625, 0.125, 0.129], ["Si", 0.875, 0.375, 0.129], ["Si", 0.625, 0.625, 0.129], ["Si", 0.875, 0.875, 0.129], ["Si", 0.0015, 0.0005, 0.0844], ["Si", 0.2516, 0.2456, 0.0839], ["Si", 0.002, 0.5008, 0.0867], ["Si", 0.2498, 0.7529, 0.084], ["Si", 0.5039, 0.993, 0.0866], ["Si", 0.7515, 0.2474, 0.0879], ["Si", 0.4949, 0.5002, 0.0865], ["Si", 0.7539, 0.7485, 0.0858], ["Si", 0.1272, 0.3794, 0.0422], ["Si", 0.3737, 0.1046, 0.0429], ["Si", 0.1202, 0.8741, 0.0387], ["Si", 0.3755, 0.6251, 0.0406], ["Si", 0.6207, 0.3687, 0.048], ["Si", 0.8758, 0.1294, 0.0425], ["Si", 0.6281, 0.8703, 0.042], ["Si", 0.869, 0.6147, 0.0434], ["Si", 0.964, 0.2942, 0.0042], ["Si", 0.2614, 0.9793, 0.994], ["Si", 0.0066, 0.7237, 0.0007], ["Si", 0.223, 0.5293, 0.9984], ["Si", 0.5224, 0.2165, 0.0087], ["Si", 0.7306, 0.0208, 0.002], ["Si", 0.5393, 0.7109, 0.0009], ["Si", 0.7368, 0.4847, 0.0013], ["O", 0.608, 0.1221, 0.4291], ["O", 0.022, 0.7806, 0.8714], ["O", 0.6857, 0.9826, 0.5142], ["Ta", 0.4072, 0.8151, 0.9087], ["O", 0.8392, 0.8071, 0.8105], ["O", 0.2121, 0.0961, 0.9651], ["O", 0.4264, 0.6131, 0.55], ["Ta", 0.1671, 0.6704, 0.7463], ["O", 0.4712, 0.2789, 0.9638], ["Ta", 0.8362, 0.8886, 0.5142], ["O", 0.908, 0.9638, 0.5702], ["O", 0.9406, 0.7747, 0.9567], ["Ta", 0.7993, 0.1768, 0.8531], ["Ta", 0.6586, 0.805, 0.613], ["O", 0.2756, 0.4907, 0.9511], ["O", 0.6782, 0.1672, 0.6556], ["O", 0.5583, 0.6344, 0.7904], ["Ta", 0.2989, 0.5003, 0.8911], ["O", 0.2365, 0.498, 0.7586], ["Ta", 0.6756, 0.7372, 0.8349], ["O", 0.474, 0.3648, 0.549], ["O", 0.1639, 0.8403, 0.7396], ["O", 0.4674, 0.8749, 0.5384], ["Si", 0.2209, 0.3497, 0.7582], ["O", 0.8791, 0.2963, 0.8162], ["Ta", 0.4907, 0.2898, 0.4968], ["O", 0.5928, 0.6516, 0.6261], ["O", 0.6661, 0.1569, 0.8137], ["O", 0.6227, 0.6258, 0.4423], ["O", 0.7123, 0.4359, 0.6745], ["O", 0.3893, 0.0638, 0.6791], ["O", 0.1156, 0.6285, 0.9854], ["O", 0.4637, 0.2242, 0.8794], ["Ta", 0.3362, 0.753, 0.5331], ["O", 0.166, 0.3087, 0.7136], ["O", 0.7744, 0.7944, 0.4688], ["O", 0.4141, 0.0958, 0.8076], ["O", 0.7219, 0.7954, 0.5611], ["O", 0.2524, 0.8062, 0.5803], ["O", 0.0203, 0.249, 0.9587], ["O", 0.3326, 0.2512, 0.4719], ["O", 0.6107, 0.8537, 0.7941], ["O", 0.7531, 0.7884, 0.8879], ["O", 0.7829, 0.6002, 0.8304], ["O", 0.1288, 0.2219, 0.6325], ["O", 0.518, 0.745, 0.8679], ["Ta", 0.5585, 0.0498, 0.6793], ["Ta", 0.4321, 0.5098, 0.7793], ["O", 0.8616, 0.3938, 0.9905], ["O", 0.6284, 0.1247, 0.9882], ["O", 0.6621, 0.2875, 0.4782], ["O", 0.6025, 0.9209, 0.7124], ["O", 0.9122, 0.2717, 0.7068], ["Si", 0.536, 0.983, 0.5104], ["O", 0.65, 0.6146, 0.9948], ["O", 0.5582, 0.3874, 0.7951], ["O", 0.3141, 0.885, 0.9579], ["O", 0.4988, 0.7417, 0.9517], ["O", 0.4718, 0.9742, 0.8974], ["O", 0.2917, 0.7885, 0.4757], ["O", 0.1277, 0.3049, 0.795], ["Ta", 0.3778, 0.0875, 0.8651], ["Ta", 0.2748, 0.9388, 0.7052], ["O", 0.9825, 0.4568, 0.5613], ["O", 0.9847, 0.5201, 0.4814], ["Ta", 0.0298, 0.6028, 0.5339], ["O", 0.9979, 0.6376, 0.7636], ["O", 0.297, 0.5917, 0.6219], ["O", 0.3921, 0.9125, 0.7473], ["O", 0.4881, 0.9457, 0.4635], ["Ta", 0.1797, 0.7165, 0.6305], ["O", 0.2667, 0.8894, 0.8659], ["O", 0.2577, 0.6804, 0.892], ["O", 0.0507, 0.2046, 0.5433], ["O", 0.1307, 0.124, 0.4492], ["O", 0.8057, 0.8333, 0.644], ["O", 0.1794, 0.383, 0.8796], ["O", 0.4731, 0.4458, 0.4664], ["O", 0.7085, 0.2544, 0.8941], ["O", 0.4961, 0.1235, 0.5198], ["O", 0.943, 0.749, 0.5263], ["Ta", 0.5662, 0.5308, 0.6729], ["O", 0.3599, 0.3108, 0.7698], ["O", 0.4709, 0.4771, 0.7181], ["O", 0.231, 0.3854, 0.5768], ["O", 0.3071, 0.8227, 0.6658], ["O", 0.1954, 0.625, 0.5272], ["Ta", 0.5172, 0.7852, 0.7497], ["O", 0.4692, 0.4658, 0.8989], ["Ta", 0.8737, 0.8837, 0.9156], ["Ta", 0.9335, 0.9409, 0.6267], ["O", 0.1415, 0.0604, 0.7079], ["O", 0.1347, 0.6399, 0.4383], ["O", 0.1513, 0.7121, 0.8145], ["O", 0.8996, 0.3086, 0.618], ["O", 0.3474, 0.5173, 0.8317], ["O", 0.9255, 0.0868, 0.6575], ["O", 0.5644, 0.1731, 0.73], ["Ta", 0.5688, 0.3402, 0.9205], ["O", 0.9797, 0.2198, 0.8793], ["O", 0.4771, 0.4361, 0.632], ["O", 0.6717, 0.4311, 0.9532], ["O", 0.1439, 0.6464, 0.6886], ["O", 0.0215, 0.9909, 0.9214], ["O", 0.053, 0.6597, 0.5978], ["Ta", 0.7991, 0.2867, 0.6628], ["O", 0.7807, 0.9666, 0.9562], ["O", 0.5742, 0.9513, 0.6271], ["O", 0.9968, 0.5162, 0.8457], ["O", 0.9474, 0.9782, 0.4787], ["O", 0.0815, 0.8762, 0.6423], ["O", 0.3614, 0.6809, 0.7555], ["Si", 0.1718, 0.7749, 0.8604], ["Ta", 0.5265, 0.2184, 0.7838], ["Ta", 0.0979, 0.1382, 0.9227], ["O", 0.2177, 0.1386, 0.8772], ["Ta", 0.9472, 0.6784, 0.8195], ["O", 0.834, 0.0184, 0.8705], ["Ta", 0.0302, 0.3516, 0.841], ["Ta", 0.0647, 0.1939, 0.6846], ["O", 0.5823, 0.6834, 0.706], ["Ta", 0.064, 0.3144, 0.582], ["Ta", 0.376, 0.4747, 0.5845]]}, "definitions": "The barrier for holes is the channel's valence edge less the insulator's, and that for electrons is the insulator's conduction edge less the channel's. By our own rule, the glass's valence edge passes over one filled level for every 20 anions, which in oxides usually puts it 0.2 to 0.7 eV under the highest, and with nitrogen can put it further. Its conduction edge passes over up to as many empty levels that are spread over fewer than ten atoms.", "run_times": ["r²SCAN and HSE06 on the channel's crystal in our DFT code (8 atoms): 26 s on 16 vCPUs (Intel Xeon).", "melt, quench and vibrations of the glass with PET-MAD, 6 runs (100 atoms): 1,555 to 1,980 s each on 4 vCPUs (AMD EPYC).", "r²SCAN relaxation of the glass in our DFT code, 6 runs (100 atoms): 198 to 371 s each on 16 vCPUs (AMD EPYC, Intel Xeon).", "levels of the glass in our DFT code, once with HSE06 and twice with dielectric-dependent PBE0, 6 runs (100 atoms): 230 to 503 s each on 16 vCPUs (AMD EPYC, Intel Xeon).", "melt and quench of the insulator on the channel with PET-MAD, 10 runs (211 atoms): 516 to 1,146 s each on 16 vCPUs (AMD EPYC, Intel Xeon).", "r²SCAN relaxation of the stack in our DFT code, 10 runs (211 atoms): 129 to 373 s each on 16 vCPUs (AMD EPYC, Intel Xeon)."]}